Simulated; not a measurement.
{"formula": "ScFeGe2", "space_group": "Pbam", "property": "orbital make-up of the electronic states", "method": {"name": "r²SCAN, with Löwdin's projections of the states", "program": "our DFT code", "known_error": "In our tests on 61 crystals, our DFT code and VASP agreed within 0.05 eV on a centre and 1 point on a share nine times in ten, but another choice of orbitals often changes a share by 10 to 60% of itself, and typically moves a centre by 0.1 eV, or by 0.3 for an early metal's d and 0.7 for a metal's p."}, "notes": ["Our DFT code projects the states on free atoms' orbitals, made orthogonal by Löwdin's method, and our own script averages over energy, so counts and shares are approximate.", "A shell's centre is the mean energy of the middle 80% of its filled states, over all its element's atoms, and its marks are the means around their 10% and 90% points. Its count includes its share of the bonds, so a formally empty shell has one too.", "Energies are from the Fermi level, and states are counted down to −12 eV, or −17 for Sc 3d, Ge 4s and Ge 4p. A shell may have gaps between its marks, so its centre is a mean and needn't be a level. Weight in a distant band can pull a mark far out, and the centre too.", "Densities of states are of both spins, and are converged to about 5%, except beside narrow peaks and in dips. Those at the Fermi level are averaged over about 0.1 eV, so beside a steep edge they take in its tail.", "The rest of the states lies in shells that aren't named, such as most elements' outer s, or in no orbital, as between the atoms. Most metals' empty p shells aren't projected on, so their neighbours' counts and shares take in part of that weight.", "The d shell of Sc is wide enough to take in part of the neighbours' states, so its weight in the filled states and at the Fermi level can be too high.", "The remaining notes are on the crystal's structure and ground state.", "r²SCAN puts the magnetic metals Cr, Fe and Co too low in energy beside many of their compounds, so one that has been made can seem unstable, most of all where that element is among its competing phases.", "r²SCAN can give a metal moments that are too large, or that the real one lacks, and can choose the wrong order."], "values": {"filled_shells": {"Sc 3d": {"electrons_per_atom": 2.0, "centre_eV": -2.21, "lower_mark_eV": -7.0, "upper_mark_eV": -0.4}, "Fe 3d": {"electrons_per_atom": 6.8, "centre_eV": -2.58, "lower_mark_eV": -4.4, "upper_mark_eV": -0.7}, "Ge 4s": {"electrons_per_atom": 1.4, "centre_eV": -8.89, "lower_mark_eV": -11.5, "upper_mark_eV": -4.2}, "Ge 4p": {"electrons_per_atom": 3.0, "centre_eV": -3.44, "lower_mark_eV": -7.6, "upper_mark_eV": -1.1}}, "states_at_the_fermi_level_per_eV_per_atom": 0.44, "mean_states_per_eV_per_atom_in_ranges_from_the_fermi_level": {"−1.5 to 0 eV": 0.63, "−0.3 to 0 eV": 0.42, "0 to 0.3 eV": 0.46, "0 to 1.5 eV": 0.62}, "shares_at_the_fermi_level_percent": {"Fe 3d": 44, "Sc 3d": 29, "Ge 4p": 20, "Ge 4s": 2, "the rest": 4}, "states_at_the_fermi_level_per_eV_per_atom_of_its_element": {"Sc 3d": 0.51, "Fe 3d": 0.77, "Ge 4s": 0.021, "Ge 4p": 0.17}}, "structure": {"cell": {"a": 9.292, "b": 10.079, "c": 8.049}, "sites": [["Sc", "4g", 0.1655, 0.18, 0], ["Sc", "8i", 0.1705, 0.4541, 0.2427], ["Fe", "4e", 0, 0, 0.2457], ["Fe", "8i", 0.0822, 0.754, 0.2492], ["Ge", "4g", 0.0407, 0.622, 0], ["Ge", "4g", 0.1327, 0.9002, 0], ["Ge", "4h", 0.0434, 0.623, 0.5], ["Ge", "4h", 0.1275, 0.9065, 0.5], ["Ge", "8i", 0.1675, 0.1825, 0.3449]], "relaxed_in": "r²SCAN", "starting_structure": "a calculated one from the Materials Project"}, "ground_state": {"method": "r²SCAN", "program": "our DFT code", "energy_above_hull_meV_per_atom": 9, "magnetic_order": "antiferromagnetic"}, "notes_on_the_results": {"notes": ["Within 1.5 eV of the Fermi level the density of states, per eV and atom and averaged over about 0.1 eV, is highest (0.84) at −1.40 eV. Within 1.5 eV of the Fermi level it is lowest (0.41) at −0.25 eV."]}, "run_times": {"this_property": ["Our DFT code, r²SCAN single point with density of states (48 atoms, 80 k-points, 392-point k-mesh for the density of states, spin-polarised): 32 min on 16 vCPUs (AMD EPYC)."]}}